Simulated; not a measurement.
{"formula": "Ba3ErRu2O9", "space_group": "P6_3/mmc", "property": "band gap", "method": {"name": "HSE06, without phonons or spin–orbit coupling", "program": "our DFT code", "known_error": "In our one test on a magnet of a 4d or 5d metal HSE06's gap was about 2 eV wider than the measured one, and in 44 magnetic insulators of 3d metals it missed by 0.7 eV on average."}, "notes": ["Real 4f levels can lie within the gap, and absorb light below it.", "The remaining notes are on the crystal's structure and ground state.", "Er is calculated as trivalent, with its 4f electrons held in the core, so their moment and levels are left out. Its PAW file is pslibrary's, regenerated with an added f projector that was set by agreement with VASP.", "r²SCAN can choose the wrong magnetic order, or give one to a crystal that really has none."], "caution": "The crystal's structure or ground state is in some doubt; see the notes after the results.", "values": {"band_gap_eV": 1.59, "gap_type": "indirect", "valence_top_at": "K", "conduction_bottom_at": "A", "least_direct_gap_eV": 1.69, "least_direct_gap_at": "M"}, "structure": {"cell": {"a": 5.895, "c": 14.387}, "sites": [["Ba", "2b", 0, 0, 0.25], ["Ba", "4f", "1/3", "2/3", 0.0967], ["Er", "2a", 0, 0, 0], ["Ru", "4f", "1/3", "2/3", 0.6612], ["O", "6h", 0.5111, 0.0222, 0.25], ["O", "12k", 0.175, 0.35, 0.5877]], "relaxed_in": "r²SCAN", "starting_structure": "a measured one from the Crystallography Open Database"}, "ground_state": {"method": "r²SCAN", "program": "our DFT code", "energy_above_hull_meV_per_atom": 0, "band_gap_eV": 0.67, "magnetic_order_without_4f_moments": "antiferromagnetic"}, "notes_on_the_results": {"notes": ["The remaining notes are on the crystal's structure and ground state.", "The ground state leaves out spin–orbit coupling, which is strong on Ru, and can change or remove the moments, and with them the order and any gap."]}, "run_times": {"this_property": ["Our DFT code, HSE06 single point with band energies (30 atoms, 32 k-points, bands at 2 k-points, spin-polarised): 7.8 min on 16 vCPUs (AMD EPYC)."]}}